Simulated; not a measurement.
{"formula": "W2C", "space_group": "Pbcn", "property": "phonon-limited electrical resistivity", "method": {"name": "Harmonic phonons and their coupling to the electrons by linear response in PBEsol, with spin–orbit coupling, and then the Boltzmann equation, whose result our own script scales to the converged plasma energy", "program": "dft", "known_error": "In our tests on 16 heavy metals it gave 0.6 to 1.3 times the measured resistivities, and typically 0.85 times."}, "notes": ["The mesh of phonons stands for a supercell 11 Å wide. The electrons' smearing of 0.4 eV, with which the phonons were calculated, can hide a weak charge-density wave. For the sums over the Fermi surface, the phonons and their coupling were interpolated onto a much denser mesh.", "The resistivity that is given without an axis is the inverse of the conductivity's mean over directions, the mean free path is a mean too, and the plasma energy a root mean square.", "In our tests on 19 superconductors, which were without spin–orbit coupling, λ in PBEsol missed the value inferred from experiment by a factor of 1.4 on average.", "It's in PBEsol since the DFT code's linear response in r²SCAN doesn't take spin–orbit coupling."], "caution": "Some of these results are doubtful; see the notes after them.", "values": {"resistivity_300K_microohm_cm": 40, "resistivity_by_axis_300K_microohm_cm": {"a": 35, "b": 53, "c": 37}, "resistivity_rise_300K_percent_per_K": 0.38, "resistivity_77K_microohm_cm": 6.4, "resistivity_of_8nm_wire_along_best_of_three_axes_300K_microohm_cm": 47, "current_weighted_mean_free_path_300K_nm": 3.5, "drude_lifetime_300K_fs": 6.6, "electronic_thermal_conductivity_by_wiedemann_franz_300K_W_per_m_K": 18, "plasma_energy_eV": 4.3, "plasma_energy_by_axis_eV": {"a": 4.6, "b": 3.7, "c": 4.5}, "root_mean_square_fermi_speed_1e6_m_per_s": 0.41, "states_of_both_spins_at_fermi_level_per_eV_per_atom": 0.53, "electron_phonon_coupling_lambda": 0.72, "transport_electron_phonon_coupling": 0.72, "phonon_energy_below_which_half_of_the_transport_coupling_lies_meV": 16, "phonon_energy_below_which_half_of_the_resistivity_at_77K_lies_meV": 14}, "measured": ["Measured: resistivity 76 μΩ cm (orthorhombic)."], "structure": {"cell": {"a": 4.716, "b": 6.079, "c": 5.207}, "sites": [["W", "8d", 0.244, 0.1232, 0.0811], ["C", "4c", 0, 0.3788, 0.25]], "relaxed_in": "r²SCAN", "starting_structure": "a calculated one from the Materials Project"}, "ground_state": {"method": "r²SCAN", "program": "dft", "energy_above_hull_meV_per_atom": 110, "magnetic_order": "none"}, "notes_on_the_results": {"notes": ["The values aren't for the structure given, but for the one to which it relaxes again in PBEsol without spin–orbit coupling, where its volume is 1.1% smaller.", "The density of states is averaged over much less than 0.1 eV, and a mean over that range differs from it.", "In μΩ cm, the resistivity is 1207 times the transport coupling, λ_tr, over the square of the plasma energy in eV, times 0.91 for how fully 300 K excites the phonons, and times 0.94 for the rest: the current favours the states that scatter least, and the bands change within kT of the Fermi level. The rise with temperature and the value at 77 K are by Ziman's formula, which at 77 K lay 10 to 80% above the full Boltzmann equation in our tests.", "The wire is a square one along a, the best of three directions at right angles, whose walls scatter every electron diffusely. Wires in other directions may differ: in our two tests on cubic metals, they gave up to 7% more in NiAl, and about twice as much in ReO₃.", "The mean free path isn't scaled to the converged plasma energy, and its convergence with the mesh for the Fermi surface wasn't checked. With an eighth of the points on the mesh for the Fermi surface, the resistivity comes out 5% lower, and changes by up to 5% along single directions, and the wire's differs by 9%. That is usually mostly the coarser mesh's own error, and no error bar. The density of states on the mesh for the Fermi surface is 3% below the converged one, so λ is probably about as much too low. The figure that is given for the states at the Fermi level is the converged one, and not the mesh's. The phonons' own mesh wasn't refined. At q = (0, 0.5, 0), q = (0, 0.5, 0.5), q = (0.5, 0.5, 0) and q = (0.5, 0.5, 0.5) in the reciprocal axes of the cell that is given, where a distortion would double the primitive cell, the phonons are merely interpolated, so an instability there could be missed."]}, "run_times": {"this_property": ["PBEsol single point, 2 runs (12 atoms): 8 s (72 k-points) and 22 s (588 k-points) on 4 vCPUs (AMD EPYC).", "PBEsol relaxation (12 atoms, 252 k-points, 6 steps): 8 s on 16 vCPUs (AMD EPYC).", "PBEsol+SOC DFPT electron–phonon coupling with its ground state, Boltzmann resistivity and Eliashberg equations (12 atoms, 216 k-points, 8-point q-mesh, 4,096-point fine k- and q-mesh): 10 h on 60 vCPUs (Intel Xeon).", "Together these used 599 vCPU-hours."]}}